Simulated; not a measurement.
{"formula": "NaLa(SO4)2·H2O", "space_group": "P3_121", "property": "relaxed structure and formation energy", "method": {"name": "r²SCAN", "program": "dft", "known_error": "On oxides and halides in our tests, it missed measured formation enthalpies by 0.07 eV per atom and volumes by 1% on average. Its competing phases and elements may have used one too. Put on one zero, their energies agreed within 0.13 meV per atom in nine of ten, but about one magnetic run in fifty ended in another state."}, "notes": ["The hull is built from a list of measured and predicted phases of these elements, in the same method. Most of those were relaxed by a learned potential and then loosely by DFT, which in a few left the potential's cell as it was.", "A label such as O1 counts that element's sites, in the structure's order.", "The gap in r²SCAN is typically 20 to 30% too narrow, by our tests."], "caution": "Some of these results are doubtful; see the notes after them.", "values": {"formation_energy_eV_per_atom": -2.02, "energy_above_hull_meV_per_atom": 0, "cohesive_energy_eV_per_atom": 4.76, "band_gap_eV": 5.59, "gap_is_direct": true, "least_direct_gap_eV": 5.59, "density_g_per_cm3": 3.3, "volume_Å3_per_atom": 12.48, "magnetic_order": "none", "dimensions_of_bonding": 3, "is_polar": false, "nearest_neighbours_Å": {"H–O": 0.97, "S–O": 1.47, "Na–O": 2.46, "La–O": 2.51}, "neighbours": {"Na": "8 O (6 at 2.46 to 2.50 and 2 at 2.90 Å)", "La": "9 O at 2.51 to 2.60 Å", "H": "1 O at 0.97 Å, facing 1 O at 2.14 Å (O–H···O 145°)", "S": "4 O (1 at 1.47, 2 at 1.48 and 1 at 1.49 Å)", "O1": "2 H at 0.97 Å (105° apart) and 1 La at 2.54 Å", "O2, O3 and O4": "1 S at 1.47 to 1.49 Å, 1 Na at 2.46 to 2.50 Å and 1 La at 2.51 to 2.60 Å", "O5": "1 S at 1.48 Å, 1 La at 2.52 Å and 1 Na at 2.90 Å"}, "lowest_mixture_of_other_formulas": [{"formula": "NaLa(SO4)2", "space_group": "P-1", "share_of_atoms": 0.8, "formation_energy_eV_per_atom": -2.262, "structure_is_from": "the Materials Project"}, {"formula": "H2O", "space_group": "Cmc2_1", "share_of_atoms": 0.2, "formation_energy_eV_per_atom": -1.045, "structure_is_from": "the Materials Project"}], "energy_above_that_mixture_meV_per_atom": -1}, "measured": ["Measured at an unlisted temperature: a = 7.054 Å and c = 12.963 Å (Perles et al., Chemistry of Materials, 2005; COD 4000499). The relaxed volume is 0.5% larger. In the measured cell, the relaxed fractional coordinates put every atom but H within 0.05 Å of its measured place, and every H within 0.36 Å. A measured place of H is often rough, above all where it was found with X-rays, which hardly see H and put it too near the atom that it is bonded to.", "Measured: volume 12.41 Å³/atom (296 K, diffraction)."], "structure": {"cell": {"a": 7.075, "c": 12.956}, "sites": [["Na", "3a", 0.4759, 0, "1/3"], ["La", "3b", 0.435, 0, "5/6"], ["H", "6c", 0.06, 0.9534, 0.5311], ["S", "6c", 0.0119, 0.4551, 0.413], ["O", "3b", 0.0762, 0, "5/6"], ["O", "6c", 0.1171, 0.6191, 0.8459], ["O", "6c", 0.1322, 0.3953, 0.9854], ["O", "6c", 0.1345, 0.64, 0.3412], ["O", "6c", 0.1607, 0.4068, 0.473]], "relaxed_in": "r²SCAN", "before_relaxation": {"source": "a measured one from the Crystallography Open Database", "space_group": "P3_121", "cell": {"a": 7.054, "c": 12.963}, "sites": [["Na", "3a", 0.47, 0, "1/3"], ["La", "3b", 0.4326, 0, "5/6"], ["H", "6c", 0.049, 0.93, 0.556], ["S", "6c", 0.0126, 0.4526, 0.4133], ["O", "3b", 0.0698, 0, "5/6"], ["O", "6c", 0.1179, 0.6154, 0.847], ["O", "6c", 0.1297, 0.3891, 0.9851], ["O", "6c", 0.1326, 0.637, 0.341], ["O", "6c", 0.1637, 0.409, 0.4738]]}}, "notes_on_the_results": {"notes": ["DFT reaches this structure both by itself and after a learned potential has taken the relaxation's first steps. No distortion of lower symmetry was looked for, except any that an order of spins or orbitals brings, so the crystal may be unstable against one.", "Through its 8 O, Na shares edges with 4 La and 2 S, and corners with 4 S. Through its 9 O, La shares edges with 4 Na and 2 S, and corners with 4 S. Through its 4 O, S shares edges with 1 Na and 1 La, and corners with 2 Na and 2 La.", "The formation energy is relative to bcc Na, double hcp La, H₂ molecules, orthorhombic S₈ and O₂ molecules.", "Learned potentials relaxed some other structures of this formula and put them higher, and DFT didn't calculate them, so one may still be lower. The nearest is in space group P3_1, and is estimated to lie about 5 meV per atom higher.", "The relaxed crystal is itself among the listed phases, one from the Materials Project, and the Materials Project or the COD lists a sample in its space group.", "No moments survive from a start with parallel spins.", "The band gap is direct, at Γ."]}, "run_times": {"relaxation_and_ground_state": ["The learned potential PET-MAD, first guess at the structure, which DFT may not use (45 atoms): 26 s on 4 vCPUs (Intel Xeon).", "r²SCAN single point, 3 runs (45 atoms): from 20 s (81 k-points) to 22 s (36 k-points, spin-polarised) on 16 vCPUs (AMD EPYC), summing to 63 s.", "r²SCAN relaxation, 2 runs (45 atoms): 28 s (36 k-points, 7 steps) and 28 s (18 k-points, 9 steps) on 16 vCPUs (AMD EPYC).", "r²SCAN single point with band energies, 2 runs (45 atoms, 36 k-points): 18 s (bands at 11 k-points) and 28 s (bands at 24 k-points) on 16 vCPUs (AMD EPYC).", "Together these used 46 vCPU-minutes."]}}